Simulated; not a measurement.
{"step": "Mo(CH3NCH2)* → Mo* + CH3NCH2*", "face": "tetragonal MoSi₂(110)", "about": "Part of a network of reactions for the thermal atomic layer deposition of MoSi2 on itself. The slab was cut from the crystal at rev-vdW-DF2's lattice (a = 3.215, c = 7.867 Å), and is 6.8 Å thick, with its lowest 50% of atoms held and Mo and Si outermost. In rev-vdW-DF2 its surface energy is 8% above that of the lowest face that was tried, (112), at chemical potentials midway between those of the film's equilibria with its two neighbouring solids. In rev-vdW-DF2's tests of this slab with Cl, CO and an adatom, a finer k-mesh than the energies' moved an energy of adsorption by up to 0.005 eV (0.2%), a wider cell (where the site was the same) by 0.007 eV (0.3%), and more held layers by 0.04 eV (2.1%), where the percentages are of those energies' mean size. The film is taken to be this form of the crystal, though it may grow in another, or be amorphous.", "method": "Plane-wave PAW DFT in our DFT code. rev-vdW-DF2 made the structures and vibrations, from starts that learned potentials proposed, and r²SCAN+rVV10, optB88-vdW and RPBE are single points on those structures. optB88-vdW is close kin to rev-vdW-DF2, so their agreement shows little, and RPBE has no dispersion, so it binds large fragments too weakly. A star marks what is adsorbed. Each fragment is alone in its cell on a clean face, where a film that grows is crowded and rough. Energies are electronic, with no zero-point energy unless they say so. The slab is Mo28Si56, with its lowest 42 atoms held, in a cell of 1.25 nm² by 25 Å, with a dipole correction. Its k-mesh is 2×2 shifted for structures and 3×3 for energies, which are extrapolated from a Gaussian smearing of 0.2 eV. Each energy had a search for lower electronic states. rev-vdW-DF2's also tested for a magnet, and the other methods have spin only where it found one. Wavenumbers are with the slab held still, so by the reduced mass the stretch of a bond to one of its atoms is too low, by up to about half where that atom is much the lighter. Reactants and products are each at their lowest found, and apart, from runs that aren't among those timed here. Atoms count as bonded within 1.22 times the sum of their covalent radii plus 0.1 Å, and hollows of different stacking aren't told apart.", "search": "The learned potential PET-MAD began 18 scans and 40 guesses with the bonds half made, and refined the lowest, which it also tried at 24 other places. Another learned potential climbed from 32 copies of the lowest tops. DFT tried 4 of the lowest paths, and a lower one may exist. Moves between sites and conformers are taken to be faster than the step. One calculator jumped between all these structures, which is the likely cause of any warning on its trajectory's energy.", "known_errors": ["Against 15 barriers of small molecules on Ru, Rh, Ir and NiAl, derived from measurements (three are those of functionals that match molecular beams, one of them RPBE), the mean absolute error was 0.41 eV (46% of the mean size) in rev-vdW-DF2, 0.50 (55%) in r²SCAN+rVV10, 0.35 (39%) in optB88-vdW and 0.16 (18%) in RPBE. On average rev-vdW-DF2 put the 7 from the gas 0.56 eV (77%) too low, the 5 splittings on the surface 0.29 eV (31%) too low and the 3 recombinations 0.28 eV (22%) too high. In rev-vdW-DF2, 29 differences between them of over 0.2 eV (0.87 on average) were 58% off, and 86% had the right sign. So rev-vdW-DF2 missed our pass mark (0.2 eV and 25%, with differences under 50% off and 85% right in sign). RPBE met it. Trends between faces are barely tested. No measured case had a halogen, a precursor or a large ligand, or was on Mo or a silicide.", "In all 26 whole reactions that were checked against tabulated enthalpies (of metal halides, carbonyls and RuO₄), all four methods put the way from the gaseous precursor to the film too far uphill, by a mean 1.6 to 1.9 eV a molecule (47% to 57% of the mean size). Their spread doesn't show this error, and how it's shared among the steps is unknown.", "A random 162 steps were searched again on PET-MAD alone, about three times as hard and from another seed. In rev-vdW-DF2 its top was over 0.1 eV lower (about 14% of a typical barrier) in 24, and that much higher in 11. Only 10 of the lower ones were converged saddles that lead to the products, and those were at most 0.5 eV lower.", "As a test of the program alone, VASP made r²SCAN+rVV10 single points on the same structures for 1099 steps of smaller fragments without spin. Its barriers differed from our DFT code's by a mean 0.004 eV (0.6% of their mean size), and by at most 0.03."], "outcome": "The top is a saddle that was converged on DFT's forces, with a negative curvature along its mode. DFT relaxations from its two sides gave the structures before and after it. Those could stop at 0.05 eV/Å, so either may be a shelf and no true minimum.", "top_above_the_reactants_eV": {"rev-vdW-DF2": 0.69, "r²SCAN+rVV10": 0.75, "optB88-vdW": 0.64, "RPBE": 0.82, "range": "0.18 eV, 25% of their mean size (0.11 eV without RPBE)"}, "reaction_energy_eV": {"rev-vdW-DF2": -0.02, "r²SCAN+rVV10": -0.05, "optB88-vdW": -0.02, "RPBE": 0.16, "range": "0.21 eV, of values near zero (0.03 eV without RPBE)", "signs": "differ, but only by RPBE's"}, "rates": {"about": "By transition-state theory, at kT/h over the highest in free energy of the top and the two sides, with no tunnelling, diffusion or count of equivalent paths. Where two fragments meet, a constant is per site, and is to be multiplied by both coverages. The adsorbate's atoms vibrate harmonically on a rigid slab, with imaginary modes and those under 50 cm⁻¹ raised to that, which understates the entropy of what is loosely bound.", "°C": [200, 300, 400], "forward": {"rev-vdW-DF2_zero_point_change_to_the_top_eV": -0.01, "rev-vdW-DF2_prefactor_over_the_top_at_300_°C_per_s": "9.9e+11", "log10_rate_constant_per_s": {"rev-vdW-DF2": [4.8, 6.1, 6.9], "r²SCAN+rVV10": [4.1, 5.5, 6.4], "optB88-vdW": [5.3, 6.5, 7.3], "RPBE": [3.3, 4.8, 5.9], "range": [2.0, 1.7, 1.4], "range_without_RPBE": [1.2, 1.0, 0.9]}}, "backward": {"rev-vdW-DF2_zero_point_change_to_the_top_eV": 0.0, "rev-vdW-DF2_prefactor_over_the_top_at_300_°C_per_s": "3.6e+12", "log10_rate_constant_per_s": {"rev-vdW-DF2": [5.1, 6.4, 7.3], "r²SCAN+rVV10": [4.0, 5.5, 6.6], "optB88-vdW": [5.6, 6.8, 7.7], "RPBE": [5.5, 6.8, 7.6], "range": [1.6, 1.3, 1.1], "range_without_RPBE": [1.6, 1.3, 1.1]}}}, "in_rev-vdW-DF2": {"apart": {"Mo(CH3NCH2)*": "Mo to 2 Mo and 2 Si; N to 1 Mo", "Mo*": "Mo to 2 Mo and 2 Si", "CH3NCH2*": "C to 1 Mo and 1 Si; N to 1 Mo and 1 Si"}, "along_the_path": {"before": {"eV_against_the_top_on_the_structures_mesh": -0.28, "parting_Mo1–C2_Å": 2.38, "bonded": "Mo to 2 Mo and 3 Si; C to 1 Si; N to 1 Mo and 1 Si"}, "top": {"eV_against_the_top_on_the_structures_mesh": 0.0, "parting_Mo1–C2_Å": 3.08, "bonded": "Mo to 1 Mo and 3 Si; C to 1 Si; N to 1 Mo and 1 Si"}, "after": {"eV_against_the_top_on_the_structures_mesh": -0.31, "parting_Mo1–C2_Å": 4.2, "bonded": "Mo to 1 Mo and 2 Si; C to 1 Mo and 1 Si; N to 1 Mo and 1 Si"}}, "at_the_top": {"bonds_to_the_slab_Å": {"Mo1–Si(s)": [2.31, 2.48, 3.01], "Mo1–Mo(s)": [2.37], "C2–Si(s)": [1.95], "N5–Si(s)": [1.9], "N5–Mo(s)": [2.27]}, "own_bonds_Å": {"C2–H3": 1.13, "C2–H4": 1.11, "C2–N5": 1.47, "N5–C6": 1.47, "C6–H7": 1.1, "C6–H8": 1.1, "C6–H9": 1.1}, "bader_charge_e": -1.42, "bader_charges_e": {"Mo1": -0.06, "C2": -0.29, "H3": -0.07, "H4": -0.0, "N5": -1.33, "C6": 0.3, "H7": 0.0, "H8": 0.01, "H9": 0.02}, "work_function_eV": {"clean": 4.45, "with_it": 3.89}, "d_band_centre_of_the_bonded_atoms_when_clean_eV": -0.11, "largest_move_of_a_slab_atom_Å": 0.33, "wavenumbers_cm-1": "63 128 147 194 207 234 241 326 386 416 588 714 890 1065 1074 1107 1127 1206 1360 1387 1422 1434 2625 2833 2894 2965 2984", "structure_Å": "Mo1 0.00 0.00 1.70; C2 -2.46 1.84 1.94; H3 -1.99 1.05 2.60; H4 -2.48 2.77 2.55; N5 -3.82 1.40 1.57; C6 -4.68 1.20 2.75; H7 -4.68 2.12 3.38; H8 -4.30 0.36 3.35; H9 -5.71 0.98 2.44; Si(s) -1.67 1.99 0.17; Si(s) 1.67 -1.20 0.31; Si(s) -1.13 -0.80 -0.16; Mo(s) 0.79 1.34 -0.09; Si(s) -4.42 2.44 0.11; Mo(s) -3.59 -0.19 -0.03"}}, "doubts": ["Some of these results are doubtful; see the notes after them."], "notes_on_the_results": {"doubts": ["On a rigid slab the saddle has no imaginary mode, so its lowest one is left out of the rates."]}, "run_times": ["a search for a fragment's poses with the learned potential PET-MAD (93 atoms): 628 s on 16 vCPUs (Intel Xeon).", "a search for a step's saddles with the learned potential PET-MAD (93 atoms): 1,117 s on 16 vCPUs (Intel Xeon).", "rev-vdW-DF2 search for a saddle and its ends in our DFT code, with the learned potential PET-MAD choosing the steps, 2 runs (93 atoms): 521 to 5,511 s each on 16 vCPUs (AMD EPYC, Intel Xeon).", "rev-vdW-DF2 relaxation of a slab in our DFT code (84 atoms): 23 s on 16 vCPUs (AMD EPYC).", "rev-vdW-DF2 single point on a slab in our DFT code, with a search for lower electronic states, 3 runs (84 to 93 atoms): 23 to 559 s each on 16 vCPUs (AMD EPYC, Intel Xeon).", "r²SCAN+rVV10 single point on a slab in our DFT code, with a search for lower electronic states, 2 runs (84 to 93 atoms): 89 to 119 s each on 16 vCPUs (AMD EPYC).", "optB88-vdW single point on a slab in our DFT code, with a search for lower electronic states, 2 runs (84 to 93 atoms): 34 to 75 s each on 16 vCPUs (AMD EPYC).", "RPBE single point on a slab in our DFT code, with a search for lower electronic states, 2 runs (84 to 93 atoms): 37 s each on 16 vCPUs (AMD EPYC).", "searches for saddles and their ends with a learned potential, and not DFT (93 atoms): 34 s on one shared H100.", "rev-vdW-DF2 force constants of an adsorbate by finite differences in our DFT code, 2 runs (93 atoms): 423 to 546 s each on 16 vCPUs (AMD EPYC)."]}